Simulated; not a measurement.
{"formula": "La6BiSb5", "space_group": "C2/m", "property": "band gap", "method": {"name": "HSE06, without phonons or spin–orbit coupling, but for the values that name the coupling", "program": "dft", "known_error": "In our tests HSE06 closed several narrow gaps, of up to 0.3 eV, and an optical one of 0.75 eV. A zero can also be false where the real crystal has a lower symmetry."}, "values": {"band_gap_eV": 0.0, "band_gap_with_spin_orbit_eV": 0.0}, "structure": {"cell": {"a": 8.019, "b": 13.885, "c": 8.019, "beta": 109.45}, "sites": [["La", "4i", 0.2522, 0, 0.7488], ["La", "8j", 0.2482, 0.332, 0.7485], ["Bi", "2a", 0, 0, 0], ["Sb", "2d", 0, 0.5, 0.5], ["Sb", "4g", 0, 0.3332, 0], ["Sb", "4h", 0, 0.1659, 0.5]], "relaxed_in": "r²SCAN+rVV10", "starting_structure": "a calculated one from the Alexandria database"}, "ground_state": {"method": "r²SCAN+rVV10", "program": "dft", "energy_above_hull_meV_per_atom": 0, "band_gap_eV": 0.0, "band_gap_with_spin_orbit_eV": 0.0, "magnetic_order": "none"}, "notes_on_the_results": {"notes": ["The valence and conduction bands overlap, by at least 0.36 eV.", "When HSE06 is made self-consistent with spin–orbit coupling, any gap is still under 0.05 eV.", "The remaining notes are on the crystal's structure and ground state.", "Spin–orbit coupling takes the ground state's density of states at the Fermi level from 0.07 to 0.11 per eV per atom."]}, "run_times": {"this_property": ["HSE06 single point with band energies (12 atoms, 36 k-points, bands at 5 k-points): 33 s on 32 vCPUs (AMD EPYC).", "HSE06+SOC single point (12 atoms, 36 k-points): 3.2 min on 32 vCPUs (AMD EPYC).", "Together these used 2.0 vCPU-hours."]}}